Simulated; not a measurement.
{"formula": "TiNi9Ga2", "space_group": "P4/mmm", "property": "relaxed structure and formation energy", "method": {"name": "r²SCAN", "program": "dft", "known_error": "On magnetic metals in our tests, it missed measured formation enthalpies by 0.08 eV per atom and volumes by 2% on average. Its competing phases and elements may have used any of our builds. Put on one zero, their energies agreed within 0.13 meV per atom in nine of ten, but about one magnetic run in fifty ended in another state."}, "notes": ["A learned potential took the relaxation's first steps, and DFT finished it. No distortion of lower symmetry was looked for, except any that an order of spins or orbitals brings, so the crystal may be unstable against one.", "The hull is built from a list of measured and predicted phases of these elements, in the same method. Most of those were relaxed by a learned potential and then loosely by DFT, which in a few left the potential's cell as it was.", "In our tests the cohesive energies of 22 transition metals missed by 0.4 eV per atom on average, and a compound carries its elements' errors in proportion.", "The states at the Fermi level are averaged over about 0.1 eV.", "A label such as Ni1 counts that element's sites, in the structure's order.", "The formation energy is relative to ω-Ti (lower in r²SCAN than its usual form), ferromagnetic fcc Ni and α-Ga.", "Our list of phases has no other structure of this formula, so none was compared."], "caution": "Some of these results are doubtful; see the notes after them.", "values": {"formation_energy_eV_per_atom": -0.349, "energy_above_hull_meV_per_atom": 0, "cohesive_energy_eV_per_atom": 4.7, "band_gap_eV": 0.0, "states_at_fermi_level_per_eV_per_atom": 0.63, "unenhanced_sommerfeld_coefficient_mJ_per_K2_per_mol_of_atoms": 1.49, "density_g_per_cm3": 8.87, "volume_Å3_per_atom": 11.16, "magnetic_order": "ferromagnetic", "kind_of_order_is_decided_in_this_method": false, "net_moment_μB_per_formula_unit": 1.7, "dimensions_of_bonding": 3, "is_polar": false, "nearest_neighbours_Å": {"Ni–Ga": 2.49, "Ni–Ni": 2.49, "Ti–Ni": 2.52}, "neighbours": {"Ti": "12 Ni at 2.52 Å [cuboctahedron]", "Ni1": "4 Ti at 2.52 Å and 8 Ni at 2.52 Å [cuboctahedron]", "Ni2": "4 Ga at 2.49 Å and 8 Ni (4 at 2.49 and 4 at 2.52 Å) [cuboctahedron]", "Ni3": "8 Ni (4 at 2.49 and 4 at 2.50 Å) and 4 Ga at 2.52 Å [cuboctahedron]", "Ni4": "8 Ni (2 at 2.50 and 6 at 2.52 Å), 2 Ga at 2.51 Å and 2 Ti at 2.52 Å [cuboctahedron]", "Ga": "12 Ni (4 at 2.49, 4 at 2.51 and 4 at 2.52 Å) [cuboctahedron]"}, "shortest_distances_of_other_pairs_Å": {"Ga–Ga": 3.49, "Ti–Ga": 3.55, "Ti–Ti": 3.56}, "lowest_mixture_of_other_formulas": [{"formula": "TiNi12Ga3", "space_group": "P4/mmm", "share_of_atoms": 0.667, "formation_energy_eV_per_atom": -0.332, "structure_is_from": "Alexandria"}, {"formula": "TiNi6Ga", "space_group": "P4/mmm", "share_of_atoms": 0.333, "formation_energy_eV_per_atom": -0.383, "structure_is_from": "the Materials Project"}], "energy_above_that_mixture_meV_per_atom": 0}, "structure": {"cell": {"a": 3.557, "c": 10.587}, "sites": [["Ti", "1a", 0, 0, 0], ["Ni", "1c", 0.5, 0.5, 0], ["Ni", "2e", 0, 0.5, 0.5], ["Ni", "2h", 0.5, 0.5, 0.3349], ["Ni", "4i", 0, 0.5, 0.1685], ["Ga", "2g", 0, 0, 0.3353]], "relaxed_in": "r²SCAN", "before_relaxation": {"source": "a calculated one from the Alexandria database", "space_group": "P4/mmm", "cell": {"a": 3.596, "c": 10.731}, "sites": [["Ti", "1a", 0, 0, 0], ["Ni", "1c", 0.5, 0.5, 0], ["Ni", "2e", 0, 0.5, 0.5], ["Ni", "2h", 0.5, 0.5, 0.334], ["Ni", "4i", 0, 0.5, 0.1674], ["Ga", "2g", 0, 0, 0.335]]}}, "notes_on_the_results": {"notes": ["The relaxed crystal is itself among the listed phases, one from Alexandria.", "The magnetic order is undecided, since the lowest states are too close to rank with confidence. DFT often gives a metal weak moments that the real one lacks, so this one's may not be real."]}, "run_times": {"relaxation_and_ground_state": ["The learned potential PET-OMat, first guess at the structure, which DFT may not use (12 atoms): 10 s on 4 vCPUs (AMD EPYC).", "r²SCAN single point, 37 runs (12 atoms): from 10 s (324 k-points, light settings) to 74 s (324 k-points, spin-polarised, light settings) on 4 vCPUs (AMD EPYC), summing to 28 min.", "r²SCAN single point, 9 runs (spin-polarised): from 15 s (24 atoms, 162 k-points, light settings) to 69 s (24 atoms, 192 k-points, light settings) on 16 vCPUs (AMD EPYC), summing to 4.3 min.", "r²SCAN relaxation (12 atoms, 288 k-points, spin-polarised, 6 steps): 18 s on 16 vCPUs (AMD EPYC).", "r²SCAN single point, 9 runs (12 atoms, 324 k-points, spin-polarised, light settings): 2.2 to 16 min each on 4 vCPUs (AMD EPYC), summing to 43 min.", "r²SCAN single point, 8 runs (spin-polarised, light settings): from 2.1 min (24 atoms, 200 k-points) to 4.0 min (12 atoms, 324 k-points) on 16 vCPUs (AMD EPYC), summing to 24 min.", "r²SCAN single point with band energies (12 atoms, 784 k-points, bands at 164 k-points, spin-polarised): 22 s on 16 vCPUs (AMD EPYC).", "Together these used 13 vCPU-hours."]}}